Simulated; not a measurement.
{"material": "amorphous Ti₀.₉Lu₀.₁O₁.₉₅ on monolayer MoSe₂", "family": "amorphous insulators on monolayer channels", "design": {"channel": "MoSe2", "host": "Ti", "guest": "Lu", "share": 0.1, "nitrogen": 0}, "what": "one periodic stack of amorphous Ti₀.₉Lu₀.₁O₁.₉₅ and monolayer MoSe₂, with two interfaces", "formula": "Lu4Mo12Ti37H8O84Se24", "method": "A stack is periodic, with one perfect trigonal prismatic sheet of 12 formula units between the two faces of a film of the insulator. The film was melted and quenched alone by the learned potential PET-MAD, with every mass set to 25 u, and four hydrogens on each face, which extra anions balance (two H₂O in an oxide). Restraints kept it within 21 Å, the anions apart, and each hydrogen on an anion near its face. That potential, with D3's dispersion, laid the sheet on the film and set the stack's height. Then r²SCAN+rVV10 relaxed its atoms for up to about eight steps at Γ, and r²SCAN at one other k-point lined up the sheet and the film's middle by the potentials at their atoms. The insulator's edges are medians over 6 cells of the glass alone, which PET-MAD quenched and r²SCAN relaxed. They are from PBE0 with 1/ε∞ of exact exchange, in one snapshot of PET-MAD's zero-point and 300 K vibrations. The sheet is cut from the 2H crystal, as r²SCAN+rVV10 relaxes that. Its edges are the free sheet's in HSE06, each moved as spin–orbit coupling moves r²SCAN's. The code is our DFT code, but for the crystal, the spin–orbit shifts and the glass's ε∞, which are VASP's.", "check_against_measurements": {"summary": "This method failed its check, against 20 barriers for holes by photoemission on MoS₂ and WS₂ of one or more layers. A change of insulator was 1.31 eV off (root mean square), where 0.5 was allowed and predicting no change gives 1.28. The values were 1.0 eV off, and the worst, one each of TiO₂ and ZnO, 2.5 eV. Three changes of channel on silica were 0.95 eV off, against 0.57. Six conduction edges by internal photoemission were from 0.4 eV too low to 1.4 eV too high. These figures are from before hydrogen was tethered to the anions in the melt. The channel's gap, which the barrier for electrons subtracts, is unchecked, as are the density, the permittivity and the bonds.", "properties": {}}, "caveats": ["The barriers rest on the dipoles of the film's faces, which the potential and the assumed amount of hydrogen set, and the standard errors leave that out. The potential feels no long-range field, and nothing keeps a film unpolarised. So a stack's barriers are for the film's middle, between faces whose own can differ by 2 eV. An insulator that is grown on a sheet may meet it quite differently, and its screening of the sheet's gap isn't included.", "A stack has a gap if r²SCAN gives it over 0.3 eV at its one k-point. The others are averaged in, and the mean is unsound if they are the majority.", "By our own rule, a cell is partly crystallised if its cations' strongest Bragg peak is over half a perfect crystal's. Glassy ones have 0.15 to 0.4 of it, and some lie between.", "The hybrid's gaps of these glasses can miss those of real films by about 2 eV either way. Silica's is 9.9 eV against a measured 8.9 (Afanas'ev and Stesmans, 2000).", "The quick quench leaves defects in some films, such as molecules of water, or silicon with under four anions."], "this_stack": {"electron_barrier_ev": 0.193, "hole_barrier_ev": 2.738, "r2scan_gap_at_one_k_point_ev": 1.437}, "mean_of_all_stacks": {"electron_barrier_ev": 0.2, "hole_barrier_ev": 2.732, "percent_with_a_gap": 100.0}, "partly_crystallised": false, "strongest_bragg_peak_of_the_cations": 0.286, "closest_pair_across_without_hydrogen": {"atoms": "Se–O", "angstrom": 3.17}, "hydrogens_on_no_anion": 0, "oxygens_with_two_or_more_hydrogens": 1, "quench_ps": 15.0, "structure_from_learned_potential": {"lattice_angstrom": [[11.46, 0.0, 0.0], [-5.73, 9.924, 0.0], [0.0, 0.0, 25.074]], "sites_fractional": [["Mo", 0.1454, 0.6564, 0.072], ["Se", 0.8109, 0.322, 0.0057], ["Se", 0.8095, 0.3205, 0.1367], ["Mo", 0.3109, 0.9893, 0.0726], ["Se", 0.9786, 0.6562, 0.0059], ["Se", 0.9778, 0.6566, 0.1371], ["Mo", 0.1447, 0.1567, 0.0719], ["Se", 0.811, 0.8229, 0.0059], ["Se", 0.812, 0.8235, 0.1383], ["Mo", 0.3125, 0.4894, 0.0725], ["Se", 0.9779, 0.1556, 0.0058], ["Se", 0.9778, 0.1562, 0.138], ["Mo", 0.4785, 0.8226, 0.0723], ["Se", 0.1459, 0.4894, 0.0063], ["Se", 0.1445, 0.4892, 0.1378], ["Mo", 0.4783, 0.3229, 0.0727], ["Se", 0.1454, 0.99, 0.0059], ["Se", 0.143, 0.9898, 0.1372], ["Mo", 0.6455, 0.6565, 0.0725], ["Se", 0.3126, 0.3232, 0.0063], ["Se", 0.3112, 0.3225, 0.1384], ["Mo", 0.8113, 0.9891, 0.0722], ["Se", 0.4788, 0.6559, 0.0066], ["Se", 0.4789, 0.6565, 0.1383], ["Mo", 0.6432, 0.1545, 0.0716], ["Se", 0.3121, 0.8235, 0.0062], ["Se", 0.3114, 0.8224, 0.1382], ["Mo", 0.811, 0.4891, 0.0718], ["Se", 0.4762, 0.156, 0.0067], ["Se", 0.478, 0.1556, 0.1385], ["Mo", 0.9775, 0.8234, 0.0716], ["Se", 0.6443, 0.4893, 0.0064], ["Se", 0.6457, 0.4897, 0.1384], ["Mo", 0.9779, 0.3219, 0.0718], ["Se", 0.6443, 0.9886, 0.0059], ["Se", 0.6447, 0.9894, 0.1382], ["Ti", 0.4127, 0.2058, 0.3547], ["Ti", 0.3687, 0.9012, 0.7389], ["O", 0.3543, 0.9389, 0.6568], ["Ti", 0.0164, 0.2265, 0.7584], ["O", 0.8006, 0.4596, 0.4474], ["Ti", 0.0323, 0.7547, 0.5311], ["O", 0.2394, 0.7905, 0.3288], ["O", 0.7617, 0.8498, 0.5385], ["O", 0.4628, 0.8258, 0.7061], ["O", 0.363, 0.0726, 0.7397], ["Ti", 0.9992, 0.3482, 0.588], ["O", 0.5471, 0.8729, 0.494], ["O", 0.4026, 0.0194, 0.5055], ["Ti", 0.1255, 0.2147, 0.4104], ["Ti", 0.1416, 0.8773, 0.2978], ["O", 0.2933, 0.2326, 0.3991], ["O", 0.5494, 0.1374, 0.8892], ["O", 0.4516, 0.3384, 0.3051], ["O", 0.1939, 0.7627, 0.5444], ["O", 0.9246, 0.3789, 0.5226], ["O", 0.1171, 0.1532, 0.5149], ["O", 0.7301, 0.5524, 0.2831], ["O", 0.8869, 0.0766, 0.8216], ["O", 0.7885, 0.9194, 0.2857], ["O", 0.6406, 0.279, 0.7958], ["O", 0.585, 0.7902, 0.3984], ["O", 0.6305, 0.8459, 0.6224], ["O", 0.3554, 0.3365, 0.6476], ["Ti", 0.6713, 0.6873, 0.4237], ["O", 0.9847, 0.0108, 0.6023], ["O", 0.5815, 0.3384, 0.5137], ["O", 0.7809, 0.1791, 0.2778], ["Ti", 0.6514, 0.9553, 0.4313], ["O", 0.7009, 0.5662, 0.6478], ["Ti", 0.2318, 0.6167, 0.5746], ["O", 0.8675, 0.2638, 0.637], ["Ti", 0.4931, 0.8882, 0.6385], ["O", 0.6974, 0.1974, 0.5022], ["O", 0.9137, 0.5617, 0.7939], ["Ti", 0.1981, 0.0563, 0.7788], ["O", 0.9108, 0.3042, 0.7816], ["O", 0.055, 0.7352, 0.4565], ["Ti", 0.4067, 0.9419, 0.3552], ["O", 0.5856, 0.5237, 0.3891], ["O", 0.1488, 0.0155, 0.6942], ["O", 0.2542, 0.9598, 0.2412], ["O", 0.168, 0.4463, 0.5426], ["O", 0.5158, 0.2258, 0.6506], ["O", 0.5571, 0.6274, 0.4831], ["Lu", 0.4463, 0.3951, 0.4588], ["Ti", 0.9957, 0.8906, 0.6581], ["O", 0.8202, 0.8274, 0.3784], ["O", 0.5324, 0.1332, 0.329], ["Ti", 0.0332, 0.7287, 0.7672], ["O", 0.1222, 0.2947, 0.619], ["O", 0.3194, 0.8311, 0.4227], ["O", 0.0355, 0.9768, 0.2952], ["Ti", 0.8912, 0.556, 0.2876], ["O", 0.4114, 0.7901, 0.5751], ["O", 0.2064, 0.7649, 0.7582], ["O", 0.9727, 0.7278, 0.7008], ["O", 0.6312, 0.0665, 0.6435], ["Ti", 0.2188, 0.2236, 0.5747], ["O", 0.5564, 0.0431, 0.4155], ["Ti", 0.8673, 0.2076, 0.4846], ["O", 0.9829, 0.5856, 0.351], ["Ti", 0.5756, 0.5172, 0.3143], ["Ti", 0.8136, 0.3842, 0.7726], ["O", 0.5053, 0.8922, 0.3131], ["O", 0.037, 0.1967, 0.3497], ["O", 0.8156, 0.0293, 0.4663], ["O", 0.7313, 0.3757, 0.5959], ["O", 0.9237, 0.4495, 0.2421], ["Ti", 0.182, 0.4779, 0.4671], ["O", 0.0606, 0.8851, 0.7973], ["Ti", 0.9125, 0.0077, 0.3431], ["Ti", 0.6942, 0.2564, 0.6496], ["O", 0.0545, 0.5281, 0.6091], ["O", 0.0076, 0.789, 0.6043], ["O", 0.5509, 0.6578, 0.2997], ["O", 0.3669, 0.3469, 0.5397], ["O", 0.3213, 0.1135, 0.8336], ["O", 0.0095, 0.7265, 0.2646], ["O", 0.7488, 0.0236, 0.3628], ["Ti", 0.7771, 0.4114, 0.5177], ["O", 0.7802, 0.3681, 0.3369], ["O", 0.8213, 0.8437, 0.6744], ["O", 0.1596, 0.3761, 0.7248], ["O", 0.0236, 0.0266, 0.412], ["O", 0.089, 0.5326, 0.4207], ["Ti", 0.2611, 0.4186, 0.6662], ["Ti", 0.6496, 0.6917, 0.6539], ["O", 0.4714, 0.9683, 0.7981], ["Ti", 0.5858, 0.7505, 0.5422], ["Ti", 0.3662, 0.8397, 0.499], ["O", 0.3002, 0.6499, 0.4953], ["O", 0.897, 0.1513, 0.5538], ["O", 0.283, 0.4278, 0.4327], ["Ti", 0.894, 0.4317, 0.3979], ["O", 0.0112, 0.8978, 0.504], ["O", 0.0629, 0.8273, 0.3708], ["O", 0.9204, 0.1117, 0.7098], ["Lu", 0.5355, 0.402, 0.5979], ["Ti", 0.9669, 0.8401, 0.4275], ["O", 0.8282, 0.2504, 0.4093], ["O", 0.2659, 0.0994, 0.5967], ["O", 0.5168, 0.6216, 0.7043], ["Ti", 0.4868, 0.1286, 0.8214], ["Ti", 0.9442, 0.0076, 0.5319], ["O", 0.2989, 0.5771, 0.6338], ["Ti", 0.7127, 0.1814, 0.3419], ["Ti", 0.6297, 0.838, 0.321], ["Lu", 0.8917, 0.5741, 0.6361], ["O", 0.0407, 0.2875, 0.4564], ["Ti", 0.5377, 0.1636, 0.4746], ["Ti", 0.3343, 0.0868, 0.6607], ["O", 0.1304, 0.1642, 0.7844], ["O", 0.5515, 0.6089, 0.5884], ["O", 0.812, 0.6964, 0.4565], ["Lu", 0.8199, 0.0453, 0.6375], ["Ti", 0.1377, 0.7165, 0.3948], ["O", 0.7877, 0.3925, 0.6997], ["O", 0.8812, 0.5873, 0.5444], ["O", 0.5112, 0.253, 0.4184], ["O", 0.2947, 0.0261, 0.3448], ["H", 0.3402, 0.0411, 0.2434], ["H", 0.005, 0.4859, 0.2211], ["H", 0.9801, 0.9452, 0.2635], ["H", 0.8309, 0.2659, 0.2596], ["H", 0.9028, 0.0016, 0.8186], ["H", 0.6356, 0.208, 0.9011], ["H", 0.7925, 0.0421, 0.8146], ["H", 0.4879, 0.6865, 0.7139]]}, "structure_after_r2scan": {"lattice_angstrom": [[11.46, 0.0, 0.0], [-5.73, 9.924, 0.0], [0.0, 0.0, 25.074]], "sites_fractional": [["Mo", 0.08, 0.6258, 0.0692], ["Se", 0.7467, 0.2917, 0.0031], ["Se", 0.7456, 0.2908, 0.1353], ["Mo", 0.2462, 0.9581, 0.0698], ["Se", 0.9131, 0.6257, 0.0031], ["Se", 0.9125, 0.6248, 0.1355], ["Mo", 0.0798, 0.1253, 0.0696], ["Se", 0.7466, 0.7922, 0.0034], ["Se", 0.7464, 0.7917, 0.1363], ["Mo", 0.248, 0.4585, 0.0691], ["Se", 0.9127, 0.1243, 0.0032], ["Se", 0.9131, 0.1252, 0.1361], ["Mo", 0.4129, 0.7916, 0.0695], ["Se", 0.0804, 0.4585, 0.0031], ["Se", 0.0814, 0.4587, 0.1344], ["Mo", 0.4133, 0.2921, 0.0694], ["Se", 0.0798, 0.9584, 0.0034], ["Se", 0.0794, 0.9585, 0.136], ["Mo", 0.5803, 0.6254, 0.0696], ["Se", 0.2467, 0.2913, 0.003], ["Se", 0.247, 0.2919, 0.1358], ["Mo", 0.7463, 0.9583, 0.0699], ["Se", 0.414, 0.6256, 0.0031], ["Se", 0.4136, 0.6253, 0.1358], ["Mo", 0.5795, 0.1244, 0.069], ["Se", 0.2467, 0.7924, 0.0031], ["Se", 0.2461, 0.7913, 0.1359], ["Mo", 0.7464, 0.4584, 0.0692], ["Se", 0.4121, 0.1246, 0.0032], ["Se", 0.4142, 0.1259, 0.1352], ["Mo", 0.9128, 0.7919, 0.0696], ["Se", 0.5797, 0.4587, 0.0031], ["Se", 0.5802, 0.4586, 0.1359], ["Mo", 0.913, 0.2911, 0.0693], ["Se", 0.5798, 0.9576, 0.0031], ["Se", 0.5792, 0.9583, 0.136], ["Ti", 0.4298, 0.2141, 0.3537], ["Ti", 0.3858, 0.9073, 0.7384], ["O", 0.3701, 0.9426, 0.6556], ["Ti", 0.0443, 0.2386, 0.7587], ["O", 0.8196, 0.4676, 0.448], ["Ti", 0.0465, 0.7631, 0.5318], ["O", 0.255, 0.7991, 0.3292], ["O", 0.776, 0.8576, 0.5372], ["O", 0.4773, 0.8286, 0.7057], ["O", 0.3777, 0.0759, 0.7377], ["Ti", 0.0196, 0.354, 0.5911], ["O", 0.5621, 0.8791, 0.493], ["O", 0.4215, 0.0289, 0.5058], ["Ti", 0.1424, 0.2252, 0.4078], ["Ti", 0.1568, 0.884, 0.2967], ["O", 0.312, 0.2464, 0.3973], ["O", 0.5671, 0.1283, 0.892], ["O", 0.4711, 0.3485, 0.3046], ["O", 0.2088, 0.7722, 0.5453], ["O", 0.9434, 0.3857, 0.5242], ["O", 0.1326, 0.1634, 0.5203], ["O", 0.75, 0.5656, 0.2845], ["O", 0.9385, 0.124, 0.8312], ["O", 0.8059, 0.9282, 0.2857], ["O", 0.6622, 0.2822, 0.7983], ["O", 0.6047, 0.7995, 0.3985], ["O", 0.6448, 0.8492, 0.6221], ["O", 0.3775, 0.3499, 0.6461], ["Ti", 0.6898, 0.6965, 0.4239], ["O", 0.9911, 0.0101, 0.6057], ["O", 0.6007, 0.3468, 0.5137], ["O", 0.7945, 0.185, 0.2788], ["Ti", 0.6705, 0.9659, 0.4312], ["O", 0.7139, 0.5703, 0.6488], ["Ti", 0.2454, 0.6256, 0.5742], ["O", 0.8845, 0.2685, 0.6401], ["Ti", 0.5089, 0.8936, 0.6384], ["O", 0.716, 0.206, 0.5015], ["O", 0.9326, 0.5688, 0.7959], ["Ti", 0.2185, 0.0606, 0.7793], ["O", 0.9335, 0.3154, 0.7784], ["O", 0.0724, 0.7462, 0.457], ["Ti", 0.4213, 0.9505, 0.3557], ["O", 0.6071, 0.5333, 0.3889], ["O", 0.1616, 0.0157, 0.6948], ["O", 0.268, 0.9715, 0.2415], ["O", 0.1851, 0.4548, 0.5431], ["O", 0.5323, 0.2302, 0.6499], ["O", 0.5743, 0.6343, 0.4827], ["Lu", 0.4649, 0.4045, 0.4575], ["Ti", 0.0058, 0.8918, 0.6609], ["O", 0.8404, 0.8401, 0.379], ["O", 0.5469, 0.1413, 0.3291], ["Ti", 0.0499, 0.7355, 0.7687], ["O", 0.1456, 0.3102, 0.6216], ["O", 0.3348, 0.8412, 0.4228], ["O", 0.0563, 0.9874, 0.2953], ["Ti", 0.9084, 0.5634, 0.286], ["O", 0.4279, 0.799, 0.574], ["O", 0.2229, 0.7719, 0.7576], ["O", 0.9839, 0.7305, 0.7027], ["O", 0.6475, 0.0715, 0.646], ["Ti", 0.243, 0.2429, 0.5773], ["O", 0.5755, 0.054, 0.415], ["Ti", 0.8861, 0.2171, 0.4856], ["O", 0.9992, 0.5928, 0.3502], ["Ti", 0.5936, 0.5265, 0.3141], ["Ti", 0.8332, 0.392, 0.7735], ["O", 0.5218, 0.9011, 0.3143], ["O", 0.052, 0.2044, 0.3477], ["O", 0.8324, 0.0388, 0.4672], ["O", 0.7495, 0.3808, 0.5967], ["O", 0.925, 0.4446, 0.242], ["Ti", 0.1977, 0.4852, 0.4673], ["O", 0.0787, 0.8912, 0.799], ["Ti", 0.9278, 0.0139, 0.3416], ["Ti", 0.7128, 0.2634, 0.6511], ["O", 0.0675, 0.5338, 0.6098], ["O", 0.0211, 0.7947, 0.6059], ["O", 0.5671, 0.6666, 0.301], ["O", 0.3884, 0.3583, 0.5389], ["O", 0.3438, 0.1153, 0.8333], ["O", 0.0298, 0.7308, 0.263], ["O", 0.767, 0.0316, 0.3634], ["Ti", 0.797, 0.419, 0.5179], ["O", 0.7932, 0.3738, 0.338], ["O", 0.8274, 0.8418, 0.6769], ["O", 0.1887, 0.3898, 0.7261], ["O", 0.0444, 0.0397, 0.4133], ["O", 0.1048, 0.5404, 0.4204], ["Ti", 0.2982, 0.4439, 0.6697], ["Ti", 0.6586, 0.6919, 0.6539], ["O", 0.4907, 0.9743, 0.7969], ["Ti", 0.602, 0.7584, 0.5417], ["Ti", 0.3825, 0.8486, 0.4992], ["O", 0.3116, 0.6587, 0.4949], ["O", 0.9132, 0.1587, 0.5558], ["O", 0.3029, 0.4407, 0.4329], ["Ti", 0.9102, 0.4391, 0.3971], ["O", 0.0295, 0.9087, 0.5054], ["O", 0.0773, 0.8349, 0.3701], ["O", 0.9484, 0.1201, 0.7114], ["Lu", 0.5555, 0.4068, 0.597], ["Ti", 0.9864, 0.8529, 0.4281], ["O", 0.8482, 0.259, 0.4099], ["O", 0.2802, 0.111, 0.5984], ["O", 0.5033, 0.6054, 0.6993], ["Ti", 0.5103, 0.131, 0.8252], ["Ti", 0.963, 0.0178, 0.5351], ["O", 0.3117, 0.5897, 0.6338], ["Ti", 0.7277, 0.1885, 0.3427], ["Ti", 0.6454, 0.8468, 0.321], ["Lu", 0.9083, 0.5802, 0.637], ["O", 0.0594, 0.294, 0.4566], ["Ti", 0.5556, 0.1736, 0.4746], ["Ti", 0.3507, 0.0907, 0.6604], ["O", 0.1594, 0.1754, 0.7839], ["O", 0.5703, 0.615, 0.5879], ["O", 0.8321, 0.7091, 0.4571], ["Lu", 0.8352, 0.0505, 0.6406], ["Ti", 0.152, 0.7245, 0.3945], ["O", 0.8039, 0.4018, 0.7007], ["O", 0.8964, 0.5944, 0.5453], ["O", 0.5266, 0.2609, 0.4183], ["O", 0.3097, 0.0335, 0.3465], ["H", 0.3512, 0.055, 0.2369], ["H", 0.9993, 0.4704, 0.2174], ["H", 0.0274, 0.9857, 0.2588], ["H", 0.8411, 0.272, 0.2599], ["H", 0.9452, 0.0451, 0.8387], ["H", 0.6423, 0.1981, 0.9114], ["H", 0.846, 0.1016, 0.8353], ["H", 0.4853, 0.6761, 0.7122]]}, "definitions": "The barrier for holes is the channel's valence edge less the insulator's, and that for electrons is the insulator's conduction edge less the channel's. By our own rule, the glass's valence edge passes over one filled level for every 20 anions, which in oxides usually puts it 0.2 to 0.7 eV under the highest, and with nitrogen can put it further. Its conduction edge passes over up to as many empty levels that are spread over fewer than ten atoms.", "run_times": ["r²SCAN and HSE06 on the channel in our DFT code, 2 runs (3 to 12 atoms): 10 to 58 s each on 16 vCPUs (AMD EPYC).", "melt, quench and vibrations of the glass with PET-MAD, 6 runs (106 atoms): 2,123 to 3,692 s each on 4 vCPUs (AMD EPYC).", "r²SCAN relaxation of the glass in our DFT code, 6 runs (106 atoms): 221 to 497 s each on 16 vCPUs (AMD EPYC).", "levels of the glass in our DFT code, once with HSE06 and twice with dielectric-dependent PBE0, 6 runs (106 atoms): 310 to 651 s each on 16 vCPUs (AMD EPYC, Intel Xeon).", "melt and quench of the film with PET-MAD, 16 runs (133 atoms): 1,618 to 2,297 s each on 4 vCPUs (AMD EPYC).", "relaxation of the sheet on the film with PET-MAD and D3, 16 runs (169 atoms): 446 to 857 s each on 4 vCPUs (AMD EPYC).", "r²SCAN+rVV10 relaxation of the stack in our DFT code, 15 runs (169 atoms): 89 to 250 s each on 16 vCPUs (AMD EPYC).", "r²SCAN+rVV10 relaxation of the stack in our DFT code, with no result as it stopped with an error, 2 runs: 233 to 266 s each on 16 vCPUs (AMD EPYC, Intel Xeon)."]}